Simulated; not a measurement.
{"formula": "CaSi2O5", "space_group": "C2/c", "property": "relaxed structure and ground state", "method": {"name": "RPBE", "program": "dft", "in_general": "The crystal is relaxed with density functional theory in a plane-wave PAW code, using RPBE, a GGA functional, with spin. DFT starts from a learned potential's guess (PET-MAD or PET-OMat) where that lies near the starting structure, and from the starting structure too where the guess goes far. A few collinear magnetic orders are tried wherever a moment survives, and the relaxation keeps the starting symmetry unless such an order lowers it. All this is at 0 K, for perfectly ordered crystals, without zero-point energy, spin–orbit coupling, a Hubbard U or long-range dispersion forces."}, "values": {"volume_Å3_per_atom": 10.64, "density_g_per_cm3": 3.44, "formation_energy_eV_per_atom": -2.631, "band_gap_eV": 4.66, "least_direct_gap_eV": 4.87, "magnetic_order": "none"}, "structure": {"cell": {"a": 6.52, "b": 8.524, "c": 6.697, "beta": 113.85}, "sites": [["Ca", "4e", 0, 0.3275, 0.25], ["Si", "4a", 0, 0, 0], ["Si", "4e", 0, 0.6854, 0.25], ["O", "4e", 0, 0.0591, 0.25], ["O", "8f", 0.0931, 0.2012, 0.6028], ["O", "8f", 0.1976, 0.4345, 0.9086]], "relaxed_in": "RPBE", "starting_structure": "a guess that was made from an entry of the Crystallography Open Database, and that a learned potential may have relaxed", "before_relaxation": {"space_group": "C2/c", "cell": {"a": 6.407, "b": 8.484, "c": 6.623, "beta": 113.15}, "sites": [["Ca", "4e", 0, 0.3291, 0.25], ["Si", "4a", 0, 0, 0], ["Si", "4e", 0, 0.686, 0.25], ["O", "4e", 0, 0.0596, 0.25], ["O", "8f", 0.0958, 0.2003, 0.6029], ["O", "8f", 0.1967, 0.4331, 0.9132]]}}, "notes_on_the_results": {"notes": ["Relaxed CaSi₂O₅: space group C2/c, 16 atoms in the primitive cell, 10.64 Å³ per atom, 3.44 g/cm³", "Neighbours: Ca has 9 O (7 at 2.29 to 2.44 and 2 at 3.18 Å) and 1 Si at 3.05 Å [2 more O at 3.42 Å]. Si1 has 6 O (2 at 1.75, 2 at 1.86 and 2 at 1.90 Å) [SiO₆ octahedron]. Si2 has 4 O (2 at 1.65 and 2 at 1.66 Å) [SiO₄ tetrahedron, angles 103 to 111°]. O1 has 2 Si at 1.75 Å (147° apart) and 1 Ca at 2.29 Å. O2 has 2 Si at 1.66 and 1.86 Å (128° apart) and 2 Ca at 2.44 Å. O3 has 2 Si at 1.65 and 1.90 Å (146° apart) and 2 Ca at 2.41 and 3.18 Å. The shortest Si–Si distance is 3.16 Å and Ca–Ca 3.84 Å.", "Formation energy: −2.631 eV per atom, from fcc Ca (space group Fm-3m), Si (space group Fd-3m) and O₂ molecules.", "Magnetism: no moments survive from a start with parallel spins.", "Band gap (RPBE): 4.66 eV, indirect, from a point near k = (0.44, 0, −0.18) to Γ. The least direct gap is 4.87 eV, at Γ. Here k is in the reciprocal axes of the conventional cell."]}, "run_times": {"this_calculation": ["The learned potential PET-MAD, first guess at the structure, which DFT may not use (16 atoms): 13 s on 4 vCPUs (AMD EPYC).", "RPBE single point, 2 runs (16 atoms): 13 s (63 k-points, spin-polarised) and 16 s (245 k-points) on 4 vCPUs (AMD EPYC).", "RPBE relaxation (16 atoms, 63 k-points, 7 steps): 16 s on 4 vCPUs (AMD EPYC).", "RPBE single point with band energies, 3 runs (16 atoms, 63 k-points): from 9 s (bands at 27 k-points) to 29 s (bands at 115 k-points) on 4 vCPUs (AMD EPYC), summing to 49 s.", "Together these used 7.1 vCPU-minutes."]}}